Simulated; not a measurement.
{"formula": "BaInIrO6", "space_group": "P312", "property": "lattice thermal conductivity", "of": {"temperature_K": 300}, "method": {"name": "harmonic phonons by finite displacements in r²SCAN", "program": "Our DFT code for the forces and phonopy 4.13 for the interpolation, with our own scripts for the force constants and sums", "known_error": "In our tests of r²SCAN, 11 of 136 crystals with a measured structure had an imaginary mode, and in 7 crystals whose lowest mode was at 20i to 73i cm⁻¹, VASP's lay within 9 cm⁻¹ of it."}, "notes": ["Its magnetic state has less symmetry than its space group, as has any distortion that comes with it, which can split modes, and where it makes two kinds of one named point, the softer is listed.", "The electrons are smeared by 0.15 eV, which weakens any anomaly that comes from the Fermi surface.", "The k-points can move a metal's low modes far: in our tests a denser mesh raised one by half in one metal, and made a large imaginary one real in another.", "The spectrum is that of this magnetic state, and weak moments that the real metal lacks could hide an instability.", "The values leave out spin–orbit coupling.", "The remaining notes are on the crystal's structure and ground state.", "Without a U, r²SCAN can turn an insulating oxide or halide with moments into a metal.", "The magnetic orders were compared without spin–orbit coupling, which is strong on Ir, and can change which is lowest.", "r²SCAN can give a metal moments that are too large, or that the real one lacks, and can choose the wrong order."], "caution": "Some of these results are doubtful; see the notes after them.", "values": {"conductivity_W_per_m_K": null}, "structure": {"cell": {"a": 5.464, "c": 5.582}, "sites": [["Ba", "1a", 0, 0, 0], ["In", "1d", "1/3", "2/3", 0.5], ["Ir", "1f", "2/3", "1/3", 0.5], ["O", "6l", 0.4004, 0.0349, 0.6965]], "relaxed_in": "r²SCAN", "starting_structure": "a calculated one from the Alexandria database"}, "ground_state": {"method": "r²SCAN", "program": "our DFT code", "energy_above_hull_meV_per_atom": 123, "magnetic_order": "antiferromagnetic"}, "notes_on_the_results": {"notes": ["No conductivity was calculated, since the Boltzmann equation needs every phonon to be real.", "The imaginary modes weren't calculated again with more k-points, although too few can make one where the bands are steep.", "There are imaginary modes at 5 of the 6 wavevectors that were calculated. The lowest calculated mode is 110i cm⁻¹ at Γ. It has 81% of its kinetic energy on O, and moves the atoms mostly perpendicular to c. O moves furthest. So in r²SCAN the crystal would distort at 0 K, but that functional can invent such a mode in a magnetic metal. In our test it gave a stable ferromagnet (hcp Co) a mode of about 250i cm⁻¹ in two codes, where PBEsol has a real one at 266 cm⁻¹.", "The remaining notes are on the crystal's structure and ground state.", "In its magnetic order, a distortion strains the crystal by up to 0.5% and shifts atoms by up to 0.03 Å, which is averaged out in the structure that is given.", "Spin–orbit coupling takes the ground state's density of states at the Fermi level from 0.62 to 0.40 per eV per atom. So large a change may come from a sharp peak, and is then unreliable."]}, "run_times": {"this_property": ["Our DFT code, r²SCAN single point, 128 runs (spin-polarised): from 48 s (18 atoms, 240 k-points) to 4.8 min (36 atoms, 120 k-points) on 16 vCPUs, summing to 2.8 h.", "phonopy, phonon spectrum and thermal properties from given force constants (9 atoms): 2 s on 4 vCPUs (Intel Xeon).", "phonopy, phonon density of states from given force constants (9 atoms): 2 s on 4 vCPUs (Intel Xeon).", "Together these used 44 vCPU-hours."]}}